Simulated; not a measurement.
{"formula": "LaCoSb2", "space_group": "P4/nmm", "property": "altermagnetism and spin splitting", "method": {"name": "r²SCAN", "program": "dft", "known_error": "Its classing of a given order agreed with a second analysis for all 137 antiferromagnets in our tests, so it is as sure as the calculated order and structure."}, "notes": ["The values leave out spin–orbit coupling.", "The remaining notes are on the crystal's structure and ground state.", "r²SCAN puts the magnetic metals Cr, Fe and Co too low in energy beside many of their compounds, so one that has been made can seem unstable, most of all where that element is among its competing phases.", "r²SCAN can give a metal moments that are too large, or that the real one lacks, and can choose the wrong order."], "caution": "The crystal's structure or ground state is in some doubt; see the notes after the results.", "values": {"is_altermagnet": false, "largest_spin_moment_within_a_sphere_μB": 1.46}, "structure": {"origin_choice": 2, "cell": {"a": 4.429, "c": 10.108}, "sites": [["La", "2c", 0.25, 0.25, 0.2398], ["Co", "2a", 0.75, 0.25, 0], ["Sb", "2b", 0.75, 0.25, 0.5], ["Sb", "2c", 0.25, 0.25, 0.8726]], "relaxed_in": "r²SCAN", "starting_structure": "a calculated one from the Materials Project"}, "ground_state": {"method": "r²SCAN", "program": "dft", "energy_above_hull_meV_per_atom": 85, "magnetic_order": "antiferromagnetic"}, "notes_on_the_results": {"notes": ["In the calculated order, spins are opposed in 1/4 of the Co–Co pairs at 3.13 Å and in half at 4.43 Å. The real crystal's pattern can be another.", "It isn't an altermagnet, since a translation takes one spin's atoms to the other's, which makes the two spins' bands the same at every k-point. None of the orders that were searched is one.", "The remaining notes are on the crystal's structure and ground state.", "In its magnetic order, a distortion strains the crystal by up to 0.3% and shifts atoms by up to 0.05 Å, which is averaged out in the structure that is given."]}}